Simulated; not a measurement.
{"formula": "InGaP2", "space_group": "I-42d", "property": "lattice thermal conductivity", "of": {"temperature_K": 300}, "method": {"name": "the phonons' Boltzmann equation with three-phonon, four-phonon and isotope scattering, and wave-like tunnelling between branches, on forces from r²SCAN", "program": "The DFT code, phono3py 4.13 and FourPhonon 1.3, with our own scripts for the force constants", "known_error": "In our test of r²SCAN near 300 K on 44 crystals that are bonded in three dimensions, it lay typically 13% above single crystals' measured values and 50% above polycrystals', and one in ten was off by a factor of 2."}, "notes": ["In and Ga are ordered here on sites with like surroundings, over which a real sample may mix them at random. The conductivity is the ordered model's. Scattering by disorder is left out, so the disordered alloy's may be several times lower, above all where it mixes unlike masses.", "The conductivity is a mean over directions, for the perfect lattice as it is at 0 K, whether or not that survives to this temperature.", "The force constants were fitted to the forces in 140 randomly displaced supercells, with Born charges found by perturbation theory with r²SCAN.", "The strongest bonds set the cubic forces' share, which says little of a loosely held atom.", "The carriers' medians are weighted by the heat that each mode carries, and that of the free path needn't be the product of the other two. These medians follow whichever modes still carry the heat, so more scattering can raise them.", "Branches are counted from the lowest at each wavevector.", "The phonons' mesh has 1,210 wavevectors, and a listed mode's share of the heat is that of all its equivalent wavevectors together. The modes nearest Γ also stand for the longer waves that the mesh misses, so their shares, and those of the lowest frequencies, depend on the mesh. The four-phonon rates are sampled at random, so the lifetime and share of a mode that is scattered mostly that way can be far off.", "The grains' walls are taken to scatter every phonon.", "Wavevectors q are in the reciprocal axes of the conventional cell.", "The remaining notes are on the crystal's structure and ground state.", "The gap in r²SCAN is typically 20 to 30% too narrow, by our tests."], "caution": "The crystal's structure or ground state is in some doubt; see the notes after the results.", "values": {"conductivity_W_per_m_K": 41, "conductivity_by_axis_W_per_m_K": {"a": 43, "b": 43, "c": 38}, "isotopically_pure_conductivity_W_per_m_K": 42, "conductivity_in_100_nm_grains_W_per_m_K": 11, "lattice_thermal_diffusivity_mm2_per_s": 26, "isochoric_heat_capacity_MJ_per_m3_K": 1.61, "heat_carriers": {"median_free_path_nm": 480, "median_speed_km_per_s": 2.6, "median_lifetime_ps": 170, "percent_of_heat_capacity_that_carries_half_the_heat": 1.1}, "frequency_below_which_heat_is_carried_cm-1": {"50%": 54, "90%": 98}, "percent_of_heat_by_frequency_cm-1": {"0 to 20": 6, "20 to 40": 22, "40 to 60": 29, "60 to 80": 26, "80 to 100": 7, "100 to 120": 4, "120 to 140": 2, "over 140": 3}, "percent_of_heat_by_branch": {"1": 28, "2": 28, "3": 25, "4": 2, "5": 3, "6": 3, "7 to 24": 9}, "modes_that_carry_the_most_heat": [{"branch": 3, "at": "q = (1/11, 0, 0)", "equivalent_wavevectors": 4, "frequency_cm-1": 27, "speed_km_per_s": 5.1, "lifetime_ps": 480, "percent_of_heat": 4.0}, {"branch": 3, "at": "q = (1/11, 0, 1/5)", "equivalent_wavevectors": 8, "frequency_cm-1": 44, "speed_km_per_s": 5.2, "lifetime_ps": 230, "percent_of_heat": 3.7}, {"branch": 1, "at": "q = (1/11, 0, 0)", "equivalent_wavevectors": 4, "frequency_cm-1": 18, "speed_km_per_s": 3.3, "lifetime_ps": 890, "percent_of_heat": 3.1}, {"branch": 3, "at": "q = (1/11, 1/11, 0)", "equivalent_wavevectors": 4, "frequency_cm-1": 42, "speed_km_per_s": 5.3, "lifetime_ps": 300, "percent_of_heat": 2.3}, {"branch": 3, "at": "q = (1/11, 1/11, 1/5)", "equivalent_wavevectors": 8, "frequency_cm-1": 55, "speed_km_per_s": 5.4, "lifetime_ps": 150, "percent_of_heat": 2.2}, {"branch": 3, "at": "q = (2/11, 1/11, 1/5)", "equivalent_wavevectors": 16, "frequency_cm-1": 72, "speed_km_per_s": 4.4, "lifetime_ps": 130, "percent_of_heat": 2.1}, {"branch": 3, "at": "q = (2/11, 0, 1/5)", "equivalent_wavevectors": 8, "frequency_cm-1": 64, "speed_km_per_s": 4.7, "lifetime_ps": 200, "percent_of_heat": 2.0}, {"branch": 3, "at": "q = (2/11, 1/11, 0)", "equivalent_wavevectors": 8, "frequency_cm-1": 63, "speed_km_per_s": 4.8, "lifetime_ps": 180, "percent_of_heat": 1.8}], "heat_capacity_weighted_anharmonic_linewidth_percent_of_frequency": 0.28, "cubic_forces_at_classical_thermal_displacements_percent_of_harmonic": 16, "four_phonon_percent_of_heat_carrying_phonons_scattering": 17, "tunnelling_percent_of_conductivity": 0}, "structure": {"cell": {"a": 5.69, "c": 11.279}, "sites": [["In", "4a", 0, 0, 0], ["Ga", "4b", 0, 0, 0.5], ["P", "8d", 0.2771, 0.25, 0.125]], "relaxed_in": "r²SCAN", "starting_structure": "a calculated one from the Alexandria database"}, "ground_state": {"method": "r²SCAN", "program": "dft", "energy_above_hull_meV_per_atom": 12, "magnetic_order": "none"}, "notes_on_the_results": {"notes": ["The conductivity would be 24% higher without four-phonon scattering, and unchanged in the relaxation-time approximation.", "Our own correction for the longest sound waves, which phono3py's mesh samples poorly, gives 11% of the conductivity.", "A separate calculation of its harmonic spectrum, by frozen waves, found no imaginary mode at its own wavevectors.", "The remaining notes are on the crystal's structure and ground state.", "Learned potentials relaxed some other structures of this formula and put them higher, and DFT didn't calculate them, so one may still be lower."]}, "run_times": {"this_property": ["Drawing of randomly displaced supercells: 1 s on 4 vCPUs (AMD EPYC).", "r²SCAN single point, 80 runs: from 6 s (40 atoms, 9 k-points) to 27 s (40 atoms, 12 k-points) on 16 vCPUs, summing to 12 min.", "r²SCAN single point, 64 runs: from 8 s (24 atoms, 12 k-points) to 23 s (32 atoms, 9 k-points) on 4 vCPUs (AMD EPYC), summing to 16 min.", "r²SCAN DFPT permittivity and Born charges with their ground state (8 atoms, 75 k-points, 8×8×8 k-mesh for the density and further k-points of its own for the field's response): 63 s on 4 vCPUs (AMD EPYC).", "phono3py and FourPhonon, phonon Boltzmann transport with three-phonon scattering and randomly sampled four-phonon processes, after a fit of force constants to given forces (8 atoms, 1,210 three-phonon q-points): 3.2 min on 16 vCPUs (Intel Xeon).", "Together these used 5.2 vCPU-hours."]}}